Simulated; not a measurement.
{"formula": "HoNiAl2", "space_group": "Cmcm", "property": "relaxed structure and formation energy", "method": {"name": "r²SCAN", "program": "our DFT code", "known_error": "On compounds of trivalent lanthanides with 4f in the core in our tests, it missed measured volumes by 1.5% and five formation enthalpies by 0.1 eV per atom on average. Its competing phases and elements may have used one too. Put on one zero, their energies agreed within 0.13 meV per atom in nine of ten, but about one magnetic run in fifty ended in another state."}, "notes": ["A learned potential took the relaxation's first steps, and DFT finished it. No distortion of lower symmetry was looked for, except any that an order of spins or orbitals brings, so the crystal may be unstable against one.", "The hull is built from a list of measured and predicted phases of these elements, in the same method. Most of those were relaxed by a learned potential and then loosely by DFT, which in a few left the potential's cell as it was.", "The states at the Fermi level are averaged over about 0.1 eV.", "Our list of phases has no other structure of this formula, so none was compared.", "Ho is calculated as trivalent, with its 4f electrons held in the core, so their moment and levels are left out. Its PAW file is pslibrary's, regenerated with an added f projector that was set by agreement with VASP."], "structure": {"cell": {"a": 4.022, "b": 10.138, "c": 6.823}, "sites": [["Ho", "4c", 0, 0.0605, 0.25], ["Ni", "4c", 0, 0.7844, 0.25], ["Al", "8f", 0, 0.3413, 0.0549]], "relaxed_in": "r²SCAN", "before_relaxation": {"source": "a calculated one from the Materials Project", "space_group": "Cmcm", "cell": {"a": 4.015, "b": 10.137, "c": 6.834}, "sites": [["Ho", "4c", 0, 0.0601, 0.25], ["Ni", "4c", 0, 0.7844, 0.25], ["Al", "8f", 0, 0.3409, 0.0546]]}}, "values": {"formation_energy_eV_per_atom": -0.686, "energy_above_hull_meV_per_atom": 0, "band_gap_eV": 0.0, "states_at_fermi_level_per_eV_per_atom": 0.39, "unenhanced_sommerfeld_coefficient_mJ_per_K2_per_mol_of_atoms": 0.91, "density_g_per_cm3": 6.63, "volume_Å3_per_atom": 17.39, "magnetic_order_without_4f_moments": "none", "dimensions_of_bonding": 3, "is_polar": false, "nearest_neighbours_Å": {"Ni–Al": 2.44, "Ho–Ni": 2.8}, "neighbours": {"Ho": "3 Ni (1 at 2.80 and 2 at 3.03 Å), 10 Al (4 at 3.06, 2 at 3.14 and 4 at 3.28 Å) and 2 Ho at 3.63 Å", "Ni": "6 Al (2 at 2.44 and 4 at 2.48 Å) and 3 Ho (1 at 2.80 and 2 at 3.03 Å)", "Al": "3 Ni (1 at 2.44 and 2 at 2.48 Å), 3 Al (1 at 2.66 and 2 at 2.83 Å) and 5 Ho (2 at 3.06, 1 at 3.14 and 2 at 3.28 Å)"}, "lowest_mixture_of_other_formulas": [{"formula": "HoNi2Al3", "space_group": "P6/mmm", "share_of_atoms": 0.5, "formation_energy_eV_per_atom": -0.693, "structure_is_from": "the Materials Project"}, {"formula": "Ho3NiAl5", "space_group": "P-62m", "share_of_atoms": 0.375, "formation_energy_eV_per_atom": -0.606, "structure_is_from": "Alexandria"}, {"formula": "HoNiAl", "space_group": "Pnma", "share_of_atoms": 0.125, "formation_energy_eV_per_atom": -0.631, "structure_is_by_analogy": true}], "energy_above_that_mixture_meV_per_atom": -33}, "notes_on_the_results": {"notes": ["The formation energy is relative to hcp Ho (with weak ferromagnetic 5d moments in r²SCAN; another order or stacking of that metal may lie slightly lower), ferromagnetic fcc Ni and fcc Al.", "The relaxed crystal is itself among the listed phases, one from the Materials Project, and the Materials Project or the COD lists a sample in its space group.", "Formation energies here have false steps from one lanthanide to the next. The energy above the hull mostly cancels these steps. These calculations overstate the lanthanides' contraction. In our r²SCAN tests against measured cells, insulators' volumes were typically 2% too large with Pr or Nd and 1 to 2% too small with Dy to Tm, against 0.5% too large with Y, La or Lu.", "No lower state came from starting with parallel or opposed spins."]}, "run_times": {"relaxation_and_ground_state": ["The learned potential PET-OMat, first guess at the structure, which DFT may not use (8 atoms): 9 s on 4 vCPUs (AMD EPYC).", "Our DFT code, r²SCAN single point, 8 runs (8 atoms): from 7 s (72 k-points, spin-polarised) to 20 s (640 k-points) on 4 vCPUs (AMD EPYC), summing to 1.9 min.", "Our DFT code, r²SCAN single point, 4 runs (16 atoms, spin-polarised, light settings): from 8 s to 11 s (both of those: 150 k-points) on 16 vCPUs (AMD EPYC), summing to 38 s.", "Our DFT code, r²SCAN relaxation, 2 runs (8 atoms): 9 s (640 k-points, 4 steps) and 10 s (300 k-points, 6 steps) on 16 vCPUs (AMD EPYC).", "Our DFT code, r²SCAN single point with band energies (8 atoms, 320 k-points, bands at 286 k-points): 11 s on 16 vCPUs (Intel Xeon).", "Together these used 26 vCPU-minutes."]}}